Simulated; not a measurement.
{"series": "Capture at the (0/-1) level of Au on a group-IV site, in several hosts", "what_changes": "the host", "about": "These values are gathered from the members' own records, and the series may have further members that aren't given here. A pair of members is compared in the methods that have both. The methods disagree on it if two put it in opposite orders, each by more than any stated margin, and it's otherwise too close to tell if one is within that margin. Signs are counted likewise. A percentage is null where the mean size is within the margin. Agreement between methods doesn't show that they're right.", "quantities": [{"quantity": "the level above the valence band, in eV", "methods_and_checks": ["DFT, in supercells of 120 to 224 sites, with the screened hybrid HSE06, r²SCAN with 1/ε∞ of exact exchange (DD-r²SCAN), the middle-range hybrid HISS and plain r²SCAN. Each has its own band edges and its own curves, along the line between the two charges' minima. A small v is a vacancy. HSE06's levels passed their lab check, missing 55 measured ones, mostly in Si, Ge and GaN, by 0.13 eV on average (10% of the gap), while HISS's and r²SCAN's failed it. HSE06's differences within a host missed by 0.14 eV, nearly their own mean size, its only three in oxides were about 0.4 eV too shallow, and no gate oxide or silicon nitride was checked."], "members": [{"member": "Au_Ge in germanium", "note": "Its own record has further notes.", "HSE06": 0.22, "HISS": 0.3, "r²SCAN": 0.2}, {"member": "Au_Si in SiGe, ordered as zinc blende (the real alloy is random)", "note": "Its own record has further notes.", "HISS": 0.6, "r²SCAN": 0.36}, {"member": "Au_Si in silicon", "note": "Its own record has further notes.", "HSE06": 0.61, "r²SCAN": 0.46}, {"member": "Au_Si in 3C-SiC", "note": "Its own record has further notes.", "HSE06": 1.65, "DD-r²SCAN": 1.84, "HISS": 1.95, "r²SCAN": 1.34}, {"member": "Au_Si in 4H-SiC", "note": "It lies on the hexagonal site of Si.", "HSE06": 1.54, "DD-r²SCAN": 1.73, "HISS": 1.84, "r²SCAN": 1.25}, {"member": "Au_C in diamond", "HSE06": 3.45, "DD-r²SCAN": 3.66, "HISS": 3.86, "r²SCAN": 3.02}]}, {"quantity": "the mean of the two charges' relaxation energies, in eV", "methods_and_checks": ["DFT, in supercells of 120 to 224 sites, with the screened hybrid HSE06, r²SCAN with 1/ε∞ of exact exchange (DD-r²SCAN), the middle-range hybrid HISS and plain r²SCAN. Each has its own band edges and its own curves, along the line between the two charges' minima. A small v is a vacancy. These missed their lab check: 20 in HSE06, mostly in GaN, were too large by 0.17 eV on average (53% of their mean), as an offset and not a factor, though changes within a host were good to 28%."], "members": [{"member": "Au_Ge in germanium", "note": "Its own record has further notes."}, {"member": "Au_Si in SiGe, ordered as zinc blende (the real alloy is random)", "note": "Its own record has further notes.", "DD-r²SCAN": 0.1}, {"member": "Au_Si in silicon", "note": "Its own record has further notes.", "HSE06": 0.13, "DD-r²SCAN": 0.12, "HISS": 0.15}, {"member": "Au_Si in 3C-SiC", "note": "Its own record has further notes.", "HSE06": 0.25, "HISS": 0.27, "r²SCAN": 0.23}, {"member": "Au_Si in 4H-SiC", "note": "It lies on the hexagonal site of Si.", "DD-r²SCAN": 0.27, "HISS": 0.29, "r²SCAN": 0.25}, {"member": "Au_C in diamond", "HSE06": 0.18, "DD-r²SCAN": 0.18, "HISS": 0.19, "r²SCAN": 0.16}]}, {"quantity": "the classical barrier to capturing an electron, in eV, where the level is in the gap and the curves give one under 2.5", "methods_and_checks": ["DFT, in supercells of 120 to 224 sites, with the screened hybrid HSE06, r²SCAN with 1/ε∞ of exact exchange (DD-r²SCAN), the middle-range hybrid HISS and plain r²SCAN. Each has its own band edges and its own curves, along the line between the two charges' minima. A small v is a vacancy. These missed their lab check: half of 16 in HSE06 were 0.12 to 2.3 eV where the measured activation energy is under 0.09, so a high one doesn't show that the real capture is slow."], "members": [{"member": "Au_Ge in germanium", "note": "Its own record has further notes. HSE06's, DD-r²SCAN's and r²SCAN's rest on an extended curve."}, {"member": "Au_Si in SiGe, ordered as zinc blende (the real alloy is random)", "note": "Its own record has further notes. HSE06's is not found, as too few points count. HISS's and r²SCAN's rest on an extended curve."}, {"member": "Au_Si in silicon", "note": "Its own record has further notes. HSE06's is not found, as too few points count. DD-r²SCAN's and HISS's rest on an extended curve."}, {"member": "Au_Si in 3C-SiC", "note": "Its own record has further notes. HSE06's, DD-r²SCAN's, HISS's and r²SCAN's rest on an extended curve.", "r²SCAN": 0.03}, {"member": "Au_Si in 4H-SiC", "note": "It lies on the hexagonal site of Si. HSE06's, DD-r²SCAN's, HISS's and r²SCAN's rest on an extended curve."}, {"member": "Au_C in diamond", "note": "HSE06's is over 2.5."}]}, {"quantity": "the classical barrier to capturing a hole, in eV, where the level is in the gap and the curves give one under 2.5", "methods_and_checks": ["DFT, in supercells of 120 to 224 sites, with the screened hybrid HSE06, r²SCAN with 1/ε∞ of exact exchange (DD-r²SCAN), the middle-range hybrid HISS and plain r²SCAN. Each has its own band edges and its own curves, along the line between the two charges' minima. A small v is a vacancy. These missed their lab check: half of 16 in HSE06 were 0.12 to 2.3 eV where the measured activation energy is under 0.09, so a high one doesn't show that the real capture is slow."], "members": [{"member": "Au_Ge in germanium", "note": "Its own record has further notes. HSE06's is not found, as the level stops moving. DD-r²SCAN's and r²SCAN's rest on an extended curve."}, {"member": "Au_Si in SiGe, ordered as zinc blende (the real alloy is random)", "note": "Its own record has further notes. HSE06's, DD-r²SCAN's and HISS's rest on an extended curve."}, {"member": "Au_Si in silicon", "note": "Its own record has further notes. HSE06's is 0.4 to 0.8, by where the extension begins. DD-r²SCAN's and HISS's rest on an extended curve. In HSE06 the range of the hole's barrier includes an extension from a point at which two orbitals seem to mix, which tends to be too high."}, {"member": "Au_Si in 3C-SiC", "note": "Its own record has further notes. DD-r²SCAN's and r²SCAN's rest on an extended curve."}, {"member": "Au_Si in 4H-SiC", "note": "It lies on the hexagonal site of Si."}, {"member": "Au_C in diamond", "note": "HSE06's is over 2.5."}]}]}